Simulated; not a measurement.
{"formula": "MgIrCuIn", "space_group": "F-43m", "property": "relaxed structure and formation energy", "method": {"name": "r²SCAN", "program": "our DFT code", "known_error": "On alloys and other crystals with few anions or none in our tests, it missed measured formation enthalpies by 0.05 eV per atom and volumes by 1.5% on average. Its competing phases and elements may have used any of our builds. Put on one zero, their energies agreed within 0.13 meV per atom in nine of ten, but about one magnetic run in fifty ended in another state."}, "notes": ["A learned potential took the relaxation's first steps, and DFT finished it. No distortion of lower symmetry was looked for, except any that an order of spins or orbitals brings, so the crystal may be unstable against one.", "The values with spin–orbit coupling rest on a further run, with no atom moved. All the others leave it out. In our tests on six compounds, our DFT code and VASP differed by 0.01 eV per atom on average in the coupling's effect on the formation energy.", "The hull is built from a list of measured and predicted phases of these elements, in the same method. Most of those were relaxed by a learned potential and then loosely by DFT, which in a few left the potential's cell as it was.", "In our tests the cohesive energies of 22 transition metals missed by 0.4 eV per atom on average, and a compound carries its elements' errors in proportion.", "The states at the Fermi level are averaged over about 0.1 eV.", "The formation energy is relative to hcp Mg, fcc Ir, fcc Cu and tetragonal In.", "Our list of phases has no other structure of this formula, so none was compared."], "values": {"formation_energy_eV_per_atom": -0.219, "energy_above_hull_meV_per_atom": 90, "cohesive_energy_eV_per_atom": 4.0, "band_gap_eV": 0.0, "states_at_fermi_level_per_eV_per_atom": 0.39, "unenhanced_sommerfeld_coefficient_mJ_per_K2_per_mol_of_atoms": 0.92, "density_g_per_cm3": 10.37, "volume_Å3_per_atom": 15.8, "magnetic_order": "none", "formation_energy_with_spin_orbit_eV_per_atom": -0.205, "band_gap_with_spin_orbit_eV": 0.0, "states_at_fermi_level_with_spin_orbit_per_eV_per_atom": 0.39, "dimensions_of_bonding": 3, "is_polar": false, "nearest_neighbours_Å": {"Ir–In": 2.74, "Mg–Cu": 2.74, "Mg–Ir": 2.74}, "neighbours": {"Mg": "4 Ir at 2.74 Å, 4 Cu at 2.74 Å and 6 In at 3.16 Å", "Ir": "4 In at 2.74 Å, 4 Mg at 2.74 Å and 6 Cu at 3.16 Å", "Cu": "4 Mg at 2.74 Å, 4 In at 2.74 Å and 6 Ir at 3.16 Å", "In": "4 Ir at 2.74 Å, 4 Cu at 2.74 Å and 6 Mg at 3.16 Å"}, "lowest_mixture_of_other_formulas": [{"formula": "MgIrIn", "space_group": "P4_2/mmc", "share_of_atoms": 0.75, "formation_energy_eV_per_atom": -0.412, "structure_is_by_analogy": true}, {"formula": "Cu", "share_of_atoms": 0.25}], "energy_above_that_mixture_meV_per_atom": 90}, "structure": {"cell": {"a": 6.323}, "sites": [["Mg", "4a", 0, 0, 0], ["Ir", "4c", 0.25, 0.25, 0.25], ["Cu", "4d", 0.75, 0.75, 0.75], ["In", "4b", 0.5, 0.5, 0.5]], "relaxed_in": "r²SCAN", "before_relaxation": {"source": "a calculated one from the Open Quantum Materials Database", "space_group": "F-43m", "cell": {"a": 6.379}, "sites": [["Mg", "4a", 0, 0, 0], ["Ir", "4c", 0.25, 0.25, 0.25], ["Cu", "4d", 0.75, 0.75, 0.75], ["In", "4b", 0.5, 0.5, 0.5]]}}, "notes_on_the_results": {"notes": ["No lower state came from starting with parallel or opposed spins."]}, "run_times": {"relaxation_and_ground_state": ["The learned potential PET-MAD, first guess at the structure, which DFT may not use (4 atoms): 12 s on 4 vCPUs (AMD EPYC).", "Our DFT code, r²SCAN single point, 7 runs: from 6 s (4 atoms, 8×8×8 k-mesh, light settings) to 21 s (8 atoms, 256 k-points, spin-polarised, light settings) on 4 vCPUs (AMD EPYC), summing to 80 s.", "Our DFT code, r²SCAN relaxation, 2 runs (4 atoms): 10 s (9×9×9 k-mesh, 4 steps) and 22 s (15×15×15 k-mesh, 5 steps) on 4 vCPUs (AMD EPYC).", "Our DFT code, r²SCAN single point with band energies (4 atoms, 9×9×9 k-mesh, bands at 132 k-points): 11 s on 4 vCPUs (AMD EPYC).", "Our DFT code, r²SCAN single point with density of states (4 atoms, 13×13×13 k-mesh): 14 s on 4 vCPUs (AMD EPYC).", "Our DFT code, r²SCAN+SOC single point with density of states (4 atoms, 13×13×13 k-mesh): 13 s on 16 vCPUs (AMD EPYC).", "Together these used 13 vCPU-minutes."]}}